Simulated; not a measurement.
{"formula": "Yb2ScTaO6", "space_group": "P2_1/c", "property": "electric field gradients and quadrupole couplings", "method": {"name": "r²SCAN", "program": "dft", "known_error": "In our tests on 74 crystals, 83 quadrupole couplings of various elements lay typically 10% from the measured ones, and within 25% four times in five, though small ones can be far off."}, "notes": ["The gradients are for atoms at rest. Vzz is the tensor's principal value of largest size. A coupling is the size of eQVzz/h, for the isotope's tabulated quadrupole moment Q (Stone, IAEA, INDC(NDS)-0833, 2021). A site's number counts its element's sites in the structure's order.", "Spin–orbit coupling is left out, which can move the gradients at and beside Yb and Ta. In our tests it moved some heavy elements' by next to nothing, and Bi's in Bi₂Se₃ by over half.", "The remaining notes are on the crystal's structure and ground state.", "r²SCAN binds trivalent Yb too weakly, by about 0.6 eV for each Yb atom beyond its usual error, and divalent YbCl₂ by 0.4, in our tests against measurement.", "r²SCAN puts ytterbium's filled 4f states too high, so the real gap may be much wider than r²SCAN's.", "The ground state's two gaps alone don't show whether spin–orbit coupling has inverted the bands.", "With spin–orbit coupling a gap in r²SCAN is usually too narrow, unless the bands are inverted, so it needn't be nearer the real one than the gap without."], "caution": "Some of these results are doubtful; see the notes after them.", "structure": {"cell": {"a": 5.454, "b": 5.694, "c": 9.54, "beta": 124.73}, "sites": [["Yb", "4e", 0.2306, 0.0621, 0.7486], ["Sc", "2a", 0, 0, 0], ["Ta", "2d", 0.5, 0, 0.5], ["O", "4e", 0.1495, 0.1949, 0.4461], ["O", "4e", 0.2509, 0.7084, 0.4409], ["O", "4e", 0.3645, 0.0367, 0.2566]], "relaxed_in": "r²SCAN", "starting_structure": "a guess, made by putting other elements into another crystal's structure, and relaxing or resizing it with learned potentials"}, "values": {"sites": {"Yb": {"Vzz_1e21_V_per_m2": null}, "Sc": {"Vzz_1e21_V_per_m2": -0.91, "asymmetry": 0.54, "Vzz_axis": "at 45° to its shortest bond (to O)", "isotope": "45Sc", "quadrupole_coupling_size_MHz": 4.83, "highest_NQR_line_MHz": 1.0}, "Ta": {"Vzz_1e21_V_per_m2": -7.42, "asymmetry": 0.38, "isotope": "181Ta", "quadrupole_coupling_size_MHz": 569, "highest_NQR_line_MHz": 120}, "O1": {"Vzz_1e21_V_per_m2": -1.24, "asymmetry": 0.92, "isotope": "17O", "quadrupole_coupling_size_MHz": 0.767, "highest_NQR_line_MHz": 0.206}, "O2": {"Vzz_1e21_V_per_m2": -1.44, "asymmetry": 0.49, "isotope": "17O", "quadrupole_coupling_size_MHz": 0.891, "highest_NQR_line_MHz": 0.256}, "O3": {"Vzz_1e21_V_per_m2": -0.76, "asymmetry": 0.43, "isotope": "17O", "quadrupole_coupling_size_MHz": 0.471, "highest_NQR_line_MHz": 0.137}}}, "ground_state": {"method": "r²SCAN", "program": "dft", "energy_above_hull_meV_per_atom": 13, "magnetic_order": "none"}, "notes_on_the_results": {"notes": ["In 10²¹ V/m², Vzz comes out as −12.7 (asymmetry 0.54) at Yb. That isn't given as a value, since the f shell may be partly filled, and this calculation can't be relied on for which of its orbitals are filled.", "Where the asymmetry is near 1, Vzz's sign and axis say little."]}, "run_times": {"this_property": ["r²SCAN single point with electric field gradients (20 atoms, 160 k-points): 22 s on 16 vCPUs (Intel Xeon)."]}}